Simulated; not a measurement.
{"formula": "LaNiAs2", "space_group": "P4/nmm", "property": "orbital make-up of the electronic states", "method": {"name": "r²SCAN, with Löwdin's projections of the states", "program": "our DFT code", "known_error": "In our tests on 61 crystals, our DFT code and VASP agreed within 0.05 eV on a centre and 1 point on a share nine times in ten, but another choice of orbitals often changes a share by 10 to 60% of itself, and typically moves a centre by 0.1 eV, or by 0.3 for an early metal's d and 0.7 for a metal's p."}, "notes": ["Our DFT code projects the states on free atoms' orbitals, made orthogonal by Löwdin's method, and our own script averages over energy, so counts and shares are approximate.", "A shell's centre is the mean energy of the middle 80% of its filled states, over all its element's atoms, and its marks are the means around their 10% and 90% points. Its count includes its share of the bonds, so a formally empty shell has one too.", "Energies are from the Fermi level, and states are counted down to −12 eV, or −17 for La 5d, As 4s and As 4p. A shell may have gaps between its marks, so its centre is a mean and needn't be a level. Weight in a distant band can pull a mark far out, and the centre too.", "Densities of states are of both spins, and are converged to about 5%, except beside narrow peaks and in dips. Those at the Fermi level are averaged over about 0.1 eV, so beside a steep edge they take in its tail.", "The rest of the states lies in shells that aren't named, such as most elements' outer s, or in no orbital, as between the atoms. Most metals' empty p shells aren't projected on, so their neighbours' counts and shares take in part of that weight.", "The d shell of La is wide enough to take in part of the neighbours' states, so its weight in the filled states and at the Fermi level can be too high.", "The f shell of La is empty in the free atom, so its count is mixed in from other states, and its weight in the filled states and at the Fermi level depends much on the projection."], "caution": "The crystal's structure or ground state is in some doubt; see the notes after the results.", "structure": {"origin_choice": 2, "cell": {"a": 4.015, "c": 10.151}, "sites": [["La", "2c", 0.25, 0.25, 0.2591], ["Ni", "2a", 0.75, 0.25, 0], ["As", "2b", 0.75, 0.25, 0.5], ["As", "2c", 0.25, 0.25, 0.877]], "relaxed_in": "r²SCAN", "starting_structure": "a calculated one from the Alexandria database"}, "values": {"filled_shells": {"La 5d": {"electrons_per_atom": 2.2, "centre_eV": null, "lower_mark_eV": null, "upper_mark_eV": -0.4}, "La 4f": {"electrons_per_atom": 0.2, "centre_eV": -1.88, "lower_mark_eV": -5.7, "upper_mark_eV": -0.2}, "Ni 3d": {"electrons_per_atom": 8.9, "centre_eV": -1.97, "lower_mark_eV": -3.8, "upper_mark_eV": -0.6}, "As 4s": {"electrons_per_atom": 1.6, "centre_eV": -11.04, "lower_mark_eV": -12.2, "upper_mark_eV": -6.8}, "As 4p": {"electrons_per_atom": 3.6, "centre_eV": -3.29, "lower_mark_eV": -5.7, "upper_mark_eV": -1.0}}, "states_at_the_fermi_level_per_eV_per_atom": 0.83, "mean_states_per_eV_per_atom_in_ranges_from_the_fermi_level": {"−1.5 to 0 eV": 0.75, "−0.3 to 0 eV": 0.77, "0 to 0.3 eV": 0.63, "0 to 1.5 eV": 0.34}, "shares_at_the_fermi_level_percent": {"Ni 3d": 41, "As 4p": 30, "La 5d": 20, "La 4f": 4, "As 4s": 2, "the rest": 4}, "states_at_the_fermi_level_per_eV_per_atom_of_its_element": {"La 5d": 0.66, "La 4f": 0.12, "Ni 3d": 1.36, "As 4s": 0.03, "As 4p": 0.49}}, "ground_state": {"method": "r²SCAN", "program": "our DFT code", "energy_above_hull_meV_per_atom": 71, "magnetic_order": "none"}, "notes_on_the_results": {"notes": ["Part of La 5d lies far down, among the s bands, which pull its lower mark down to −9.6 eV, and can pull its centre too, which comes out at −2.91 eV, so neither is given as a value.", "Within 1.5 eV of the Fermi level the density of states, per eV and atom and averaged over about 0.1 eV, is highest (1.75) at the lower end of that range. Within 1.5 eV of the Fermi level it is lowest (0.21) at +0.90 eV.", "The remaining notes are on the crystal's structure and ground state.", "Another structure of this formula, one from Alexandria in space group I-4m2, lies 28 meV per atom below the crystal."]}, "run_times": {"this_property": ["Our DFT code, r²SCAN single point with density of states (8 atoms, 324 k-points, 1,792-point k-mesh for the density of states): 16 s on 16 vCPUs (Intel Xeon)."]}}